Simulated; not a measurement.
{"formula": "Hf8C5N3", "space_group": "R-3m", "property": "surface energy and work function", "of": {"face": "(0 0 0 1)", "terminations": ["half a plane of Hf, with 4 C at 1.31 Å beneath it as cut", "half a plane of Hf, with CN3 at 1.34 Å beneath it as cut"]}, "method": {"name": "r²SCAN on a slab", "program": "dft", "known_error": "In our r²SCAN tests, work functions were 0.2 eV too low on average and up to 0.7 (37 faces of 16 crystals), and five elements' mean surface energies within 21% of measurement; compounds' are untested."}, "notes": ["The surface stress is rough: in our test on one face of a metal, it went from 0.8 to 1.9 N/m with the mesh and the thickness.", "The cut leaves half of one plane on each side, and a face that ends in a whole plane can have very different values.", "The cut breaks 54.6 Hf–Hf (3.22 to 3.29 Å), 19.1 Hf–C (2.29 to 2.30 Å) and 13.6 Hf–N (2.31 Å) bonds per nm², for the two new faces together.", "The slab's two sides differ, so its energy and stress are their means, and any pair of numbers is in the order of the terminations.", "The slab is bare and stoichiometric. A learned potential (PET-OMat) chose its cut and starting positions, from which r²SCAN relaxed it, with its middle held. A reconstruction may have been missed, and no other thickness was tried.", "The values leave out spin–orbit coupling."], "values": {"mean_surface_energy_J_per_m2": 3.86, "work_function_eV": [3.34, 3.97], "mean_tensile_surface_stress_averaged_over_directions_N_per_m": -0.2, "outer_atoms_move_out_from_slab_middle_A": [{"Hf": -0.22}, {"Hf": -0.27}]}, "structure": {"cell": {"a": 6.505, "c": 15.935}, "sites": [["Hf", "6c", 0, 0, 0.2484], ["Hf", "18h", 0.166, 0.834, 0.084], ["C", "3a", 0, 0, 0], ["C", "3b", 0, 0, 0.5], ["C", "9d", 0.5, 0, 0.5], ["N", "9e", 0.5, 0, 0]], "relaxed_in": "r²SCAN", "starting_structure": "a guess, made by putting other elements into another crystal's structure, and relaxing or resizing it with learned potentials", "slab": {"atoms": 32, "thickness_A": 10.6, "surface_cell": {"a": 6.51, "b": 6.51, "gamma": 120.0}}}, "ground_state": {"method": "r²SCAN", "program": "dft", "energy_above_hull_meV_per_atom": 5, "magnetic_order": "none"}, "notes_on_the_results": {"notes": ["Another cut of this face gives 3.4 J/m², as the mean of its two sides."]}, "run_times": {"this_property": ["The learned potential PET-OMat, first guess at the structure, which DFT may not use (16 atoms): 7 s on 4 vCPUs (AMD EPYC).", "The learned potential PET-OMat, screening and relaxations of candidate slabs, 3 runs (at most 112 atoms): from 31 s (1 face) to 82 s (12 faces) on 16 vCPUs, summing to 2.4 min.", "r²SCAN relaxation in a fixed cell, 4 runs (36 k-points, cell with vacuum, 5 steps): from 73 s (32 atoms) to 2.0 min (48 atoms) on 16 vCPUs (Intel Xeon), summing to 5.8 min.", "r²SCAN single point, 7 runs: from 28 s (16 atoms, 1,053 k-points) to 3.0 min (48 atoms, 81 k-points, cell with vacuum) on 16 vCPUs (Intel Xeon), summing to 12 min.", "Together these used 5.3 vCPU-hours.", "These runs were for 4 cuts of its faces together."]}}